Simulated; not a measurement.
{"formula": "CaSn(BO3)2", "space_group": "R-3", "property": "core-level shift in X-ray photoemission", "of": {"line": "Ca 2p", "reference": "calcium, in space group 225"}, "method": {"name": "r²SCAN without spin–orbit coupling, with a core electron taken out of one atom in a supercell of 80 atoms, and the valence electrons relaxed (ΔSCF). Our own script subtracts the reference crystal's result", "program": "VASP 6.6.1, with our DFT code and pydefect 0.10.1 for a charged supercell's images", "known_error": "In our tests on 16 lines of oxides with a gap, 11 shifts were 0.4 to 1.5 eV above the measured ones, by 1.1 on average, and the others, which were Ti's and those of the narrow-gap Bi₂O₂Se, were up to 0.8 below them."}, "notes": ["The hole leaves the supercell charged. The screening part includes a correction of +0.68 eV for its periodic images, with the electrons' permittivity of 2.8 to 3.2 that our DFT code gives in r²SCAN.", "Counted from the valence band's top, as the known error's measurements of such crystals are too, a shift tells as much of that top as of the atom's charge. Counted from the Fermi level, as most spectra are, the line would lie higher by up to that top's real distance from the conduction band. The top is r²SCAN's, whose error differs between kinds of state, so a small shift between two crystals with unlike tops may be the functional's.", "A positive shift is a higher binding energy than the reference's. The initial-state part is from the level's depth in the ground state, and the screening part is positive where the hole is screened less well than in the reference. Satellites, vibrations and surfaces are left out.", "The level's depth is from the crystal's own cell, and the screening part from two runs of the supercell with the same settings, with the hole and without. There the hole's atom is a species of its own, and the others may have softer PAW files.", "The reference was calculated at its measured structure.", "The remaining notes are on the crystal's structure and ground state.", "The gap in r²SCAN is typically 20 to 30% too narrow, by our tests."], "structure": {"cell": {"a": 4.868, "c": 16.104}, "sites": [["Ca", "3a", 0, 0, 0], ["Sn", "3b", 0, 0, 0.5], ["B", "6c", 0, 0, 0.2396], ["O", "18f", 0.0292, 0.7331, 0.2419]], "relaxed_in": "r²SCAN", "starting_structure": "a measured one from the Crystallography Open Database"}, "values": {"binding_energy_from_the_valence_band_top_eV": 344.28, "binding_energy_shift_eV": -1.92, "initial_state_part_eV": -5.05, "screening_part_eV": 3.13, "counted_from": "the valence band's top", "reference_counted_from": "the Fermi level"}, "ground_state": {"method": "r²SCAN", "program": "our DFT code", "energy_above_hull_meV_per_atom": 0, "magnetic_order": "none"}, "run_times": {"this_property": ["Our DFT code, r²SCAN DFPT permittivity and Born charges with their ground state (10 atoms, 98 k-points, 98-point k-mesh for the density and further k-points of its own for the field's response): 5 s on 16 vCPUs (AMD EPYC).", "pydefect, image-charge correction: 1 s on 4 vCPUs (Intel Xeon).", "Its runs, timed or not, include those on its reference."]}}